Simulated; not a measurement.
{"formula": "YSc6Hf2", "space_group": "P-6m2", "property": "Bader charges", "method": {"name": "r²SCAN, with Bader's analysis of the density", "program": "our DFT code", "known_error": "In our tests on over 100 crystals, our DFT code's and VASP's mean charges of an element differed by 0.01 e in the median, and by about 0.3 e at most, in perchlorates, where our DFT code's match a calculation with all the electrons."}, "notes": ["Sites are numbered by element in the order of the structure's list, and are given only where an element's atoms differ by 0.05 e or more.", "A Bader charge is not an oxidation state: in a salt it's usually smaller, and in an alloy it also counts how the atoms share the space.", "Our own script averages the atoms' charges, and gives any maximum of the density on a bond between two like atoms of a non-metal or metalloid to those atoms.", "Electrons between the atoms, as in an electride, count as an atom's unless the density has a maximum there.", "The values leave out spin–orbit coupling.", "The remaining notes are on the crystal's structure and ground state.", "r²SCAN can give a metal moments that are too large, or that the real one lacks, and can choose the wrong order."], "caution": "Some of these results are doubtful; see the notes after them.", "structure": {"cell": {"a": 3.3, "c": 24.05}, "sites": [["Y", "1a", 0, 0, 0], ["Sc", "2g", 0, 0, 0.2298], ["Sc", "2g", 0, 0, 0.436], ["Sc", "2h", "1/3", "2/3", 0.119], ["Hf", "2h", "1/3", "2/3", 0.3336]], "relaxed_in": "r²SCAN", "starting_structure": "a calculated one from the Alexandria database"}, "values": {"mean_charges_e": {"Y": null, "Sc": 0.54, "Hf": -1.36}, "charges_of_unlike_sites_e": {"Sc1": 0.93, "Sc2": 0.65, "Sc3": 0.05}, "mean_basin_volumes_Å3": {"Y": 28.4, "Sc": 20.8, "Hf": 34.5}, "electrons_outside_the_atoms_per_formula_unit": null}, "ground_state": {"method": "r²SCAN", "program": "our DFT code", "energy_above_hull_meV_per_atom": 66, "magnetic_order": "ferrimagnetic", "kind_of_order_is_decided_in_this_method": false}, "notes_on_the_results": {"notes": ["The density has maxima away from the nuclei, whose 0.52 electrons per formula unit belong to no atom.", "Some are so faint that a small change of the density could remove them. Y has −0.01 e with them and about −0.17 without, so its charge is not settled.", "The remaining notes are on the crystal's structure and ground state.", "The magnetic order is undecided, since the lowest states are too close to rank with confidence."]}, "run_times": {"this_property": ["Our DFT code, r²SCAN single point with Bader charges (9 atoms, 450 k-points, spin-polarised): 52 s on 16 vCPUs (AMD EPYC)."]}}